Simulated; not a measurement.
{"formula": "SbBO3", "space_group": "C2/c", "property": "spin–orbit splittings at the band edges", "method": {"name": "r²SCAN with spin–orbit coupling", "program": "dft", "known_error": "In our tests on 11 semiconductors with no atom heavier than tellurium, r²SCAN's split-off energies were typically 5% under the measured ones (in Carrier and Wei, arXiv:cond-mat/0403409), while its gaps are usually too narrow, and its spin splittings have had only one test against measurement (Sakano et al., arXiv:1205.3005)."}, "notes": ["The bands, and so the gap, were made self-consistent with spin–orbit coupling, with no atom moved.", "The crystal has an inversion, which with time reversal keeps every level twofold, so no band's spins are split.", "Coordinates of k are in the reciprocal axes of the conventional cell.", "The remaining notes are on the crystal's structure and ground state.", "The gap in r²SCAN+rVV10 is typically 20 to 30% too narrow, by our tests."], "caution": "The crystal's structure or ground state is in some doubt; see the notes after the results.", "values": {"r²SCAN_gap_without_the_coupling_eV": 3.94, "r²SCAN_gap_with_the_coupling_eV": 3.92, "valence_top_at": "near k = (0.25, 0.47, 0.38)", "conduction_bottom_at": "near k = (0.31, 0.56, 0.17)", "valence_spin_splitting_meV": 0, "valence_spin_splitting_coefficient_α_eV_Å": 0, "conduction_spin_splitting_meV": 0, "conduction_spin_splitting_coefficient_α_eV_Å": 0}, "structure": {"cell": {"a": 6.974, "b": 6.915, "c": 11.436, "beta": 98.56}, "sites": [["Sb", "8f", 0.1694, 0.1657, 0.1393], ["B", "8f", 0.1045, 0.2531, 0.6249], ["O", "8f", 0.0917, 0.2433, 0.9213], ["O", "8f", 0.1767, 0.3977, 0.6993], ["O", "8f", 0.2806, 0.3959, 0.4039]], "relaxed_in": "r²SCAN+rVV10", "starting_structure": "a calculated one from the Materials Project"}, "ground_state": {"method": "r²SCAN+rVV10", "program": "dft", "energy_above_hull_meV_per_atom": 89, "magnetic_order": "none"}, "notes_on_the_results": {"notes": ["Without the coupling, neither edge is a threefold level that lies clear of the other bands, so no split-off energy is given.", "The remaining notes are on the crystal's structure and ground state.", "The crystal's relaxation moved far from the starting structure.", "The crystal's strongest bonds, judged by their lengths, formed layers before its relaxation, and now form a three-dimensional network.", "Another structure of this formula, one built by analogy with a form of BiBO₃, in space group P2_1/c, lies 55 meV per atom below the crystal."]}, "run_times": {"this_property": ["r²SCAN single point (20 atoms, 36 k-points): 5 s on 4 vCPUs (AMD EPYC).", "r²SCAN single point (20 atoms, 180 k-points): 10 s on 16 vCPUs (AMD EPYC).", "r²SCAN single point with band energies, 2 runs (20 atoms, 36 k-points): 7 s (bands at 77 k-points) and 7 s (bands at 50 k-points) on 16 vCPUs.", "r²SCAN single point with band energies (20 atoms, 36 k-points, bands at 26 k-points): 10 s on 4 vCPUs (AMD EPYC).", "r²SCAN+SOC single point with band energies (20 atoms, 36 k-points, with a search for the band edges over many further k-points): 28 s on 16 vCPUs (Intel Xeon).", "Together these used 15 vCPU-minutes."]}}